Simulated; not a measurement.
{"series": "Zn in silicides, on a metal's site", "what_changes": "the host", "about": "These values are gathered from the members' own records, and the series may have further members that aren't given here. A pair of members is compared in the methods that have both. The methods disagree on it if two put it in opposite orders, each by more than any stated margin, and it's otherwise too close to tell if one is within that margin. Signs are counted likewise. A percentage is null where the mean size is within the margin. Agreement between methods doesn't show that they're right.", "quantities": [{"quantity": "the solution energy from the guest's element, with the replaced atom going to its own pure element, in eV", "methods_and_checks": [{"for": ["C49 TiSi₂ (Ti site)", "TiSi (Ti site)", "TiSi₂ (Ti site)", "Ti₅Si₃ (Ti site)", "CoSi₂ (Co site)", "NiSi (Ni site)", "NiSi₂ (Ni site)", "Ni₂Si (Ni site)", "Ni₃Si (Ni site)", "ZrSi₂ (Zr site)", "NbSi₂ (Nb site)", "MoSi₂ (Mo site)", "Mo₃Si (Mo site)", "CsCl-type RuSi (Ru site)", "RhSi (Rh site)", "Pd₂Si (Pd site)", "TaSi₂ (Ta site)", "IrSi (Ir site)"], "about": "Calculated in the DFT code at 0 K, at r²SCAN's structures, which began from a learned potential's search. The other methods are single points. These solution energies haven't been checked against measurements."}, {"for": ["VSi₂ (V site)", "CoSi (Co site)"], "about": "The other methods are single points. These solution energies haven't been checked against measurements."}], "members": [{"member": "C49 TiSi₂ (Ti site)", "r²SCAN": 4.34, "PBEsol": 4.16, "RPBE": 3.91, "optB86b-vdW": 4.08}, {"member": "TiSi (Ti site)", "r²SCAN": 3.36, "PBEsol": 3.22, "RPBE": 3.06, "optB86b-vdW": 3.17}, {"member": "TiSi₂ (Ti site)", "r²SCAN": 3.73, "PBEsol": 3.58, "RPBE": 3.43, "optB86b-vdW": 3.52}, {"member": "Ti₅Si₃ (Ti site)", "r²SCAN": 1.83, "PBEsol": 1.76, "RPBE": 1.74, "optB86b-vdW": 1.77}, {"member": "VSi₂ (V site)"}, {"member": "CoSi (Co site)"}, {"member": "CoSi₂ (Co site)", "r²SCAN": 2.0, "PBEsol": 2.26, "RPBE": 2.17, "optB86b-vdW": 2.23}, {"member": "NiSi (Ni site)", "r²SCAN": 2.28, "PBEsol": 2.25, "RPBE": 2.19, "optB86b-vdW": 2.22}, {"member": "NiSi₂ (Ni site)", "r²SCAN": 3.38, "PBEsol": 3.15, "RPBE": 2.92, "optB86b-vdW": 2.96}, {"member": "Ni₂Si (Ni site)", "r²SCAN": 1.2, "PBEsol": 1.25, "RPBE": 1.25, "optB86b-vdW": 1.26}, {"member": "Ni₃Si (Ni site)", "r²SCAN": 0.34, "PBEsol": 0.38, "RPBE": 0.4, "optB86b-vdW": 0.36}, {"member": "ZrSi₂ (Zr site)", "r²SCAN": 4.23, "PBEsol": 4.22, "RPBE": 3.94, "optB86b-vdW": 4.09}, {"member": "NbSi₂ (Nb site)", "r²SCAN": 3.97, "PBEsol": 3.67, "RPBE": 3.61, "optB86b-vdW": 3.64}, {"member": "MoSi₂ (Mo site)", "note": "Its own record lists a doubt.", "r²SCAN": 4.15, "PBEsol": 3.85, "RPBE": 3.77, "optB86b-vdW": 3.76}, {"member": "Mo₃Si (Mo site)", "r²SCAN": 1.92, "PBEsol": 1.93, "RPBE": 1.87, "optB86b-vdW": 1.89}, {"member": "CsCl-type RuSi (Ru site)", "r²SCAN": 3.45, "PBEsol": 3.22, "RPBE": 3.18, "optB86b-vdW": 3.19}, {"member": "RhSi (Rh site)", "r²SCAN": 2.06, "PBEsol": 2.1, "RPBE": 1.98, "optB86b-vdW": 1.94}, {"member": "Pd₂Si (Pd site)", "r²SCAN": 0.8, "PBEsol": 0.8, "RPBE": 0.73, "optB86b-vdW": 0.77}, {"member": "TaSi₂ (Ta site)", "r²SCAN": 3.88, "PBEsol": 3.59, "RPBE": 3.51, "optB86b-vdW": 3.54}, {"member": "IrSi (Ir site)", "r²SCAN": 0.97, "PBEsol": 1.02, "RPBE": 0.92, "optB86b-vdW": 0.84}]}, {"quantity": "the migration barrier of the guest and a vacancy as a pair, along the easiest direction, in eV", "methods_and_checks": ["Calculated in the DFT code at 0 K, at r²SCAN's structures, which began from a learned potential's search. The other methods are single points. In compounds, activation energies were on average 51% off the measured ones, and 9 of 10 were too high. That misses our mark for the values."], "members": [{"member": "Ti₅Si₃ (Ti site)", "r²SCAN": 2.58, "PBEsol": 2.57, "RPBE": 2.37, "optB86b-vdW": 2.52}, {"member": "Ni₂Si (Ni site)", "r²SCAN": 1.22, "PBEsol": 1.3, "RPBE": 1.01, "optB86b-vdW": 1.15}, {"member": "Ni₃Si (Ni site)", "note": "A host atom's hop limits the path, and atoms can take wrong sites well under its top. Cycles with two host atoms on wrong sites weren't tried, so the barrier is an upper bound. Its own record lists a doubt.", "r²SCAN": 1.12, "PBEsol": 1.1, "RPBE": 0.91, "optB86b-vdW": 0.98}, {"member": "Mo₃Si (Mo site)", "note": "A host atom's hop limits the path, and atoms can take wrong sites well under its top. Cycles with two host atoms on wrong sites weren't tried, so the barrier is an upper bound. Its own record lists a doubt.", "r²SCAN": 2.49, "PBEsol": 2.51, "RPBE": 2.38, "optB86b-vdW": 2.39}, {"member": "CsCl-type RuSi (Ru site)", "note": "A host atom's hop limits the path, and atoms can take wrong sites well under its top. Cycles with two host atoms on wrong sites weren't tried, so the barrier is an upper bound. Its own record lists a doubt.", "r²SCAN": 3.8, "PBEsol": 3.74, "RPBE": 3.35, "optB86b-vdW": 3.49}, {"member": "Pd₂Si (Pd site)", "r²SCAN": 1.06, "PBEsol": 1.26, "RPBE": 0.96, "optB86b-vdW": 1.17}], "agreement": {"margin": 0.05, "all methods": {"on_each_member's_sign": {"agree": 6, "disagree": 0}, "on_each_pair's_order": {"agree": 12, "disagree": 1, "too_close_to_tell": 2}}, "PBEsol against r²SCAN": {"on_each_member's_sign": {"agree": 6, "disagree": 0}, "on_each_pair's_order": {"agree": 13, "disagree": 1, "too_close_to_tell": 1}, "mean_difference": 0.035, "mean_absolute_difference_as_percent_of_the_mean_size": 3.2, "mean_absolute_difference_in_changes_between_members_as_percent_of_their_mean_size": 8.4}, "RPBE against r²SCAN": {"on_each_member's_sign": {"agree": 6, "disagree": 0}, "on_each_pair's_order": {"agree": 12, "disagree": 0, "too_close_to_tell": 3}, "mean_difference": -0.215, "mean_absolute_difference_as_percent_of_the_mean_size": 10.5, "mean_absolute_difference_in_changes_between_members_as_percent_of_their_mean_size": 10.6}, "optB86b-vdW against r²SCAN": {"on_each_member's_sign": {"agree": 6, "disagree": 0}, "on_each_pair's_order": {"agree": 13, "disagree": 1, "too_close_to_tell": 1}, "mean_difference": -0.095, "mean_absolute_difference_as_percent_of_the_mean_size": 6.4, "mean_absolute_difference_in_changes_between_members_as_percent_of_their_mean_size": 12.2}}}, {"quantity": "the activation energy at a fixed concentration of vacancies, in eV", "methods_and_checks": ["Calculated in the DFT code at 0 K, at r²SCAN's structures, which began from a learned potential's search. The other methods are single points. In compounds, activation energies were on average 51% off the measured ones, and 9 of 10 were too high. That misses our mark for the values."], "members": [{"member": "Ti₅Si₃ (Ti site)", "r²SCAN": 2.35, "PBEsol": 2.31, "RPBE": 2.09, "optB86b-vdW": 2.21}, {"member": "Ni₂Si (Ni site)", "r²SCAN": 1.06, "PBEsol": 1.13, "RPBE": 0.86, "optB86b-vdW": 0.98}, {"member": "Ni₃Si (Ni site)", "note": "A host atom's hop limits the path, and atoms can take wrong sites well under its top. Cycles with two host atoms on wrong sites weren't tried, so the barrier is an upper bound. Its own record lists a doubt.", "r²SCAN": 0.97, "PBEsol": 0.95, "RPBE": 0.75, "optB86b-vdW": 0.83}, {"member": "Mo₃Si (Mo site)", "note": "A host atom's hop limits the path, and atoms can take wrong sites well under its top. Cycles with two host atoms on wrong sites weren't tried, so the barrier is an upper bound. Its own record lists a doubt.", "r²SCAN": 1.87, "PBEsol": 1.83, "RPBE": 1.7, "optB86b-vdW": 1.71}, {"member": "CsCl-type RuSi (Ru site)", "note": "A host atom's hop limits the path, and atoms can take wrong sites well under its top. Cycles with two host atoms on wrong sites weren't tried, so the barrier is an upper bound. Its own record lists a doubt.", "r²SCAN": 3.58, "PBEsol": 3.55, "RPBE": 3.17, "optB86b-vdW": 3.31}, {"member": "Pd₂Si (Pd site)", "r²SCAN": 1.01, "PBEsol": 1.17, "RPBE": 0.92, "optB86b-vdW": 1.05}], "agreement": {"margin": 0.05, "all methods": {"on_each_member's_sign": {"agree": 6, "disagree": 0}, "on_each_pair's_order": {"agree": 13, "disagree": 0, "too_close_to_tell": 2}}, "PBEsol against r²SCAN": {"on_each_member's_sign": {"agree": 6, "disagree": 0}, "on_each_pair's_order": {"agree": 13, "disagree": 0, "too_close_to_tell": 2}, "mean_difference": 0.0167, "mean_absolute_difference_as_percent_of_the_mean_size": 3.3, "mean_absolute_difference_in_changes_between_members_as_percent_of_their_mean_size": 7.5}, "RPBE against r²SCAN": {"on_each_member's_sign": {"agree": 6, "disagree": 0}, "on_each_pair's_order": {"agree": 13, "disagree": 0, "too_close_to_tell": 2}, "mean_difference": -0.225, "mean_absolute_difference_as_percent_of_the_mean_size": 12.5, "mean_absolute_difference_in_changes_between_members_as_percent_of_their_mean_size": 10.6}, "optB86b-vdW against r²SCAN": {"on_each_member's_sign": {"agree": 6, "disagree": 0}, "on_each_pair's_order": {"agree": 13, "disagree": 0, "too_close_to_tell": 2}, "mean_difference": -0.125, "mean_absolute_difference_as_percent_of_the_mean_size": 7.7, "mean_absolute_difference_in_changes_between_members_as_percent_of_their_mean_size": 10.0}}}, {"quantity": "the binding energy of the lowest pair of the guest and a vacancy, positive where they attract, in eV", "methods_and_checks": ["Calculated in the DFT code at 0 K, at r²SCAN's structures, which began from a learned potential's search. The other methods are single points. In compounds, activation energies were on average 51% off the measured ones, and 9 of 10 were too high. That misses our mark for the values."], "members": [{"member": "Ti₅Si₃ (Ti site)", "r²SCAN": 0.22, "PBEsol": 0.26, "RPBE": 0.29, "optB86b-vdW": 0.31}, {"member": "Ni₂Si (Ni site)", "r²SCAN": 0.16, "PBEsol": 0.17, "RPBE": 0.15, "optB86b-vdW": 0.17}, {"member": "Ni₃Si (Ni site)", "note": "A host atom's hop limits the path, and atoms can take wrong sites well under its top. Cycles with two host atoms on wrong sites weren't tried, so the barrier is an upper bound. Its own record lists a doubt.", "r²SCAN": 0.15, "PBEsol": 0.15, "RPBE": 0.15, "optB86b-vdW": 0.15}, {"member": "Mo₃Si (Mo site)", "note": "A host atom's hop limits the path, and atoms can take wrong sites well under its top. Cycles with two host atoms on wrong sites weren't tried, so the barrier is an upper bound. Its own record lists a doubt.", "r²SCAN": 0.62, "PBEsol": 0.68, "RPBE": 0.67, "optB86b-vdW": 0.69}, {"member": "CsCl-type RuSi (Ru site)", "note": "A host atom's hop limits the path, and atoms can take wrong sites well under its top. Cycles with two host atoms on wrong sites weren't tried, so the barrier is an upper bound. Its own record lists a doubt.", "r²SCAN": 0.21, "PBEsol": 0.19, "RPBE": 0.17, "optB86b-vdW": 0.18}, {"member": "Pd₂Si (Pd site)", "r²SCAN": 0.05, "PBEsol": 0.08, "RPBE": 0.05, "optB86b-vdW": 0.12}], "agreement": {"margin": 0.05, "all methods": {"on_each_member's_sign": {"agree": 5, "disagree": 0, "too_close_to_tell": 1}, "on_each_pair's_order": {"agree": 9, "disagree": 0, "too_close_to_tell": 6}}, "PBEsol against r²SCAN": {"on_each_member's_sign": {"agree": 5, "disagree": 0, "too_close_to_tell": 1}, "on_each_pair's_order": {"agree": 11, "disagree": 0, "too_close_to_tell": 4}, "mean_difference": 0.02, "mean_absolute_difference_as_percent_of_the_mean_size": 11.3, "mean_absolute_difference_in_changes_between_members_as_percent_of_their_mean_size": 17.4}, "RPBE against r²SCAN": {"on_each_member's_sign": {"agree": 5, "disagree": 0, "too_close_to_tell": 1}, "on_each_pair's_order": {"agree": 11, "disagree": 0, "too_close_to_tell": 4}, "mean_difference": 0.0117, "mean_absolute_difference_as_percent_of_the_mean_size": 12.1, "mean_absolute_difference_in_changes_between_members_as_percent_of_their_mean_size": 23.5}, "optB86b-vdW against r²SCAN": {"on_each_member's_sign": {"agree": 5, "disagree": 0, "too_close_to_tell": 1}, "on_each_pair's_order": {"agree": 9, "disagree": 0, "too_close_to_tell": 6}, "mean_difference": 0.035, "mean_absolute_difference_as_percent_of_the_mean_size": 19.1, "mean_absolute_difference_in_changes_between_members_as_percent_of_their_mean_size": 28.0}}}]}